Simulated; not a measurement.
{"formula": "Na6BrCl5", "space_group": "C2/m", "property": "band gap", "method": {"name": "HSE06, without phonons or spin–orbit coupling, but for the values that name the coupling", "program": "dft"}, "structure": {"cell": {"a": 6.943, "b": 12.023, "c": 6.94, "beta": 109.48}, "sites": [["Na", "4i", 0.257, 0, 0.7449], ["Na", "8j", 0.2443, 0.3289, 0.7464], ["Br", "2a", 0, 0, 0], ["Cl", "2d", 0, 0.5, 0.5], ["Cl", "4g", 0, 0.3334, 0], ["Cl", "4h", 0, 0.1662, 0.5]], "relaxed_in": "r²SCAN", "starting_structure": "a calculated one from the Alexandria database"}, "values": {"band_gap_eV": 6.17, "gap_type": "direct", "valence_top_at": "Γ", "conduction_bottom_at": "Γ", "least_direct_gap_eV": 6.17, "band_gap_with_spin_orbit_eV": 6.08}, "ground_state": {"method": "r²SCAN", "program": "dft", "energy_above_hull_meV_per_atom": 4, "band_gap_eV": 5.64, "magnetic_order": "none"}, "notes_on_the_results": {"notes": ["The gap with spin–orbit coupling is HSE06's, less the 0.09 eV that the coupling takes from the gap in r²SCAN on this structure."], "on_the_method": {"known_error": "In our tests on 19 halides to which it gave over 6 eV, HSE06 was 2 eV narrower than the measured gap on average."}}, "run_times": {"this_property": ["HSE06 single point with band energies (12 atoms, 3×3×3 k-mesh, bands at 6 k-points): 8 s on 16 vCPUs (AMD EPYC).", "r²SCAN+SOC single point with band energies (12 atoms, 36 k-points, with a search for the band edges over many further k-points): 8 s on 16 vCPUs (AMD EPYC).", "Together these used 4.3 vCPU-minutes.", "Of these, the runs added for a study of the band edges with spin–orbit coupling (methods run: r²SCAN+SOC) used 2.1 vCPU-minutes.", "A calculation may also rest on runs that weren't added for it."]}}